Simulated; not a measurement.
{"formula": "MgP8N14", "space_group": "Cmcm", "property": "relaxed structure and formation energy", "method": {"name": "r²SCAN", "program": "dft", "known_error": "On compounds other than oxides and halides in our tests, it missed measured formation enthalpies by 0.06 eV per atom and volumes by 1.6% on average. Its competing phases and elements may have used any of our builds. Put on one zero, their energies agreed within 0.13 meV per atom in nine of ten, but about one magnetic run in fifty ended in another state."}, "notes": ["A learned potential took the relaxation's first steps, and DFT finished it. No distortion of lower symmetry was looked for, except any that an order of spins or orbitals brings, so the crystal may be unstable against one.", "The hull is built from a list of measured and predicted phases of these elements, in the same method. Most of those were relaxed by a learned potential and then loosely by DFT, which in a few left the potential's cell as it was.", "A label such as P1 counts that element's sites, in the structure's order.", "The formation energy is relative to hcp Mg, black P (measured enthalpies usually start from red P or else from white P, which lies higher) and N₂ molecules.", "Our list of phases has no other structure of this formula, so none was compared.", "The gap in r²SCAN is typically 20 to 30% too narrow, by our tests."], "structure": {"cell": {"a": 8.415, "b": 5.039, "c": 23.232}, "sites": [["Mg", "4a", 0, 0, 0], ["P", "16h", 0.1676, 0.1616, 0.1865], ["P", "16h", 0.1716, 0.4746, 0.0803], ["N", "8f", 0, 0.0494, 0.1702], ["N", "8f", 0, 0.4027, 0.5646], ["N", "8g", 0.2158, 0.2065, 0.25], ["N", "16h", 0.1889, 0.1717, 0.0574], ["N", "16h", 0.2012, 0.4535, 0.1534]], "relaxed_in": "r²SCAN", "before_relaxation": {"source": "a calculated one from the Open Quantum Materials Database", "space_group": "Cmcm", "cell": {"a": 8.371, "b": 5.029, "c": 23.117}, "sites": [["Mg", "4a", 0, 0, 0], ["P", "16h", 0.1686, 0.1666, 0.1865], ["P", "16h", 0.1713, 0.4812, 0.0794], ["N", "8f", 0, 0.0469, 0.1716], ["N", "8f", 0, 0.39, 0.563], ["N", "8g", 0.2219, 0.2186, 0.25], ["N", "16h", 0.1862, 0.1763, 0.0566], ["N", "16h", 0.1986, 0.4599, 0.153]]}}, "values": {"formation_energy_eV_per_atom": -0.595, "energy_above_hull_meV_per_atom": 0, "cohesive_energy_eV_per_atom": 4.76, "band_gap_eV": 4.42, "gap_is_direct": false, "least_direct_gap_eV": 4.47, "density_g_per_cm3": 3.16, "volume_Å3_per_atom": 10.71, "magnetic_order": "none", "dimensions_of_bonding": 3, "is_polar": false, "nearest_neighbours_Å": {"P–N": 1.55, "Mg–N": 2.25}, "neighbours": {"Mg": "6 N (4 at 2.25 and 2 at 2.52 Å) [MgN₆ octahedron, uneven bonds]", "P1 and P2": "4 N at 1.55 to 1.72 Å", "N1 and N3": "2 P at 1.55 to 1.57 Å (129 to 145° apart)", "N2": "2 P at 1.61 Å (127° apart) and 1 Mg at 2.52 Å", "N4": "2 P at 1.62 and 1.63 Å (122° apart) and 1 Mg at 2.25 Å", "N5": "3 P (1 at 1.68, 1 at 1.70 and 1 at 1.72 Å)"}, "lowest_mixture_of_other_formulas": [{"formula": "P3N5", "space_group": "C2/c", "share_of_atoms": 0.696, "formation_energy_eV_per_atom": -0.421, "structure_is_from": "the Materials Project"}, {"formula": "MgP2N4", "space_group": "I-4", "share_of_atoms": 0.304, "formation_energy_eV_per_atom": -0.851, "structure_is_from": "our own calculations"}], "energy_above_that_mixture_meV_per_atom": -42}, "notes_on_the_results": {"notes": ["Through its 6 N, Mg shares corners with 12 P. Through its 4 N, P1 shares corners with 6 P (P–N–P 116 to 145°). Through its 4 N, P2 shares corners with 3 Mg and 5 P (P–N–P 119 to 127°).", "The relaxed crystal is itself among the listed phases, one from OQMD.", "No moments survive from a start with parallel spins.", "The band gap is indirect, from a point near k = (0.56, 0, 0.33) to Γ. The least direct gap lies at Γ. Here k is in the reciprocal axes of the conventional cell."]}, "run_times": {"relaxation_and_ground_state": ["The learned potential PET-MAD, first guess at the structure, which DFT may not use (46 atoms): 27 s on 4 vCPUs (AMD EPYC).", "r²SCAN single point, 2 runs (46 atoms): 12 s (25 k-points, spin-polarised) and 18 s (96 k-points) on 16 vCPUs (AMD EPYC).", "r²SCAN relaxation (46 atoms, 25 k-points, 7 steps): 14 s on 16 vCPUs (AMD EPYC).", "r²SCAN single point with band energies, 2 runs (46 atoms, 25 k-points): 17 s (bands at 18 k-points) and 24 s (bands at 56 k-points) on 16 vCPUs (AMD EPYC).", "Together these used 24 vCPU-minutes."]}}